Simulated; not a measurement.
{"formula": "GdNiSi2", "space_group": "Cmcm", "property": "optical response and colour of a metal", "method": {"name": "r²SCAN", "program": "dft", "known_error": "In our tests on 21 metals, its reflectance near 633 nm missed the measured one by 4 percentage points in the median, but by 19 to 28 in copper, TiN and AuAl₂, and in an earlier test by 38 in VN."}, "notes": ["The spectrum is that of independent particles, without local fields or spin–orbit coupling. The free electrons' damping isn't calculated, but taken as 0.1 eV. The transitions between bands are smeared by 0.1 eV, and their lifetimes, which would smooth peaks and dips, are left out.", "A reflectance is a flat surface's at normal incidence, and the colour is that of its mirror reflection in daylight. They and ε are means over polarisations. The film is free-standing and has that mean ε, and the sunlight is AM1.5G. The sphere is far smaller than the wavelength, and a value for a range is a mean over photon energy.", "These are the figures of the magnetic order that is given, and can change much with that order. The plasma energy and colour can be far off if the moments are false. r²SCAN misplaces the f levels of Gd, so the transitions from or to them are unreliable.", "The lowest plasmon is taken as the first energy at which ε₁ rises through zero with an ε₂ under 2, or under 5 if that zero is sharp. The strongest peak of energy loss can lie far higher. Over 8 eV ε₁ often grazes zero, so the plasmon can be many eV wide, and another zero could have counted. Its energy hasn't been tested against measurement.", "The remaining notes are on the crystal's structure and ground state.", "r²SCAN can choose the wrong magnetic order in a metal."], "values": {"unscreened_plasma_energy_of_free_electrons_eV": 4.54, "least_unscreened_plasma_energy_over_polarisations_eV": 3.52, "polarisation_of_plasmon_and_onset": "along c", "lowest_plasmon_eV": 16.84, "interband_onset_eV": null, "reflectance_percent": {"450 nm": 45, "550 nm": 48, "633 nm": 49, "650 nm": 49}, "permittivity_at_633_nm": {"ε1": 3.1, "ε2": 18}, "interband_ε2": {"0.5 eV": 46, "0.75 eV": 22, "1 eV": 17, "1.25 eV": 18, "1.5 eV": 17, "2 eV": 17, "3 eV": 13, "5 eV": 9.6}, "colour_CIELAB": {"L*": 75, "a*": 1, "b*": 3, "C*": 3}, "sunlight_absorbed_by_an_opaque_piece_percent": 46, "daylight_through_a_10_nm_film_percent": 28, "width_of_hyperbolic_range_eV": 0.0, "absorption_of_a_small_sphere_in_water_um2_per_um3": {"400 to 700 nm": 16, "700 to 1350 nm": 7.3}, "mean_interband_ε2_from_800_to_2500_nm": 21}, "structure": {"cell": {"a": 4.036, "b": 16.328, "c": 3.978}, "sites": [["Gd", "4c", 0, 0.1064, 0.25], ["Ni", "4c", 0, 0.3208, 0.25], ["Si", "4c", 0, 0.4594, 0.25], ["Si", "4c", 0, 0.7502, 0.25]], "relaxed_in": "r²SCAN", "starting_structure": "a calculated one from the Materials Project"}, "ground_state": {"method": "r²SCAN", "program": "dft", "energy_above_hull_meV_per_atom": 0, "magnetic_order": "antiferromagnetic"}, "notes_on_the_results": {"notes": ["The free electrons' plasma energy is 4.54 eV (4.9 along a, 3.5 along b and 5.1 along c). The plasmon is given for light polarised along c, where the crystal conducts best. That polarisation's ε₁ first rises through zero at 1.78 eV, but with an ε₂ of 17 that is too damped to count as a plasmon. The lowest zero that is sharp, or has little loss, is the plasmon at 16.84 eV.", "For light polarised along c, the ε₂ of the transitions between bands is already over 1 at 0.3 eV, the lowest energy that is looked at, so no onset is given. A clear window, in which it stays under 1 just above the plasmon, is looked for only where the plasmon lies under 5 eV.", "At 633 nm, by axis, ε is 5.3 + 17i along a, 4.1 + 18i along b and −0.18 + 17i along c. Depending on the polarisation, it reflects 47% along a, 49% along b and 52% along c, a contrast of 4 points by the unrounded values.", "The absorption of a small sphere of it in water has no strong, clear peak between 0.5 and 5 eV, but rises to 49 μm² per μm³ by 5 eV. The sphere's plasmon needs ε₁ near −3.5 and a small ε₂.", "From 4.50 eV to 5.58 eV, ε₁ is negative for one polarisation and positive for another, and that is the widest of several such stretches. But to count as hyperbolic it has to be larger in size than ε₂ in both, and no such range is 0.05 eV wide. Within that stretch it comes nearest at 5.16 eV, where ε is 1.7 + 9.3i along a, −1.6 + 9.1i along b and 0.21 + 9.7i along c."]}, "run_times": {"this_property": ["r²SCAN single point with independent-particle optics (8 atoms, 672 k-points, 74 empty bands, spin-polarised): 18 min on 16 vCPUs (AMD EPYC)."]}}